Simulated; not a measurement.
{"formula": "MgV2O6", "space_group": "C2/m", "property": "surface energy and band edges", "of": {"face": "(2 0 -1)", "termination": "O, with V at 1.65 Å beneath it as cut"}, "method": {"name": "r²SCAN on a slab, with HSE06 for the band edges that are marked so", "program": "dft", "known_error": "In our tests on ten faces, ionisation energies were on average 0.4 eV off in HSE06 and 0.8 in r²SCAN, and up to 1.1 and 1.7 too low (MgO), and seven faces' affinities 0.3 and 0.4 eV off on average, and up to 0.9 and 1.2; the surface energy is untested."}, "notes": ["The band edges are the crystal's own, and leave out the face's states in the gap.", "The cut isn't flat, but goes round some atoms.", "The cut breaks 8.7 Mg–O (2.03 Å) bonds per nm², for the two new faces together.", "The slab is bare and stoichiometric. A learned potential (PET-OMat) chose its cut and starting positions, from which r²SCAN relaxed it, with its middle held. A reconstruction may have been missed.", "The remaining notes are on the crystal's structure and ground state.", "A real form can lie above another if it is made at high pressure or temperature. DFT can also misrank two forms, as r²SCAN puts rutile above anatase, and hcp Co above bcc.", "In our tests on thirteen oxides of pentavalent V, the gap in r²SCAN was from 13% narrower than the measured one to 30% wider, and more often wider."], "caution": "The crystal's structure or ground state is in some doubt; see the notes after the results.", "structure": {"cell": {"a": 9.326, "b": 3.44, "c": 6.784, "beta": 111.57}, "sites": [["Mg", "2a", 0, 0, 0], ["V", "4i", 0.1952, 0, 0.6596], ["O", "4i", 0.0417, 0, 0.7267], ["O", "4i", 0.3085, 0, 0.4364], ["O", "4i", 0.3489, 0, 0.8854]], "relaxed_in": "r²SCAN", "starting_structure": "a measured one from the Crystallography Open Database", "slab": {"atoms": 45, "thickness_A": 22.0, "surface_cell": {"a": 3.44, "b": 6.89, "gamma": 75.5}}}, "values": {"surface_energy_J_per_m2": 0.81, "ionisation_energy_eV": 9.51, "electron_affinity_eV": 6.52, "ionisation_energy_hse06_eV": 10.25, "electron_affinity_hse06_eV": 6.09, "gap_at_face_eV": 2.67, "filled_surface_states_above_valence_top_eV": 0.33, "tensile_surface_stress_averaged_over_directions_N_per_m": 0.7, "outer_atoms_move_out_from_slab_middle_A": {"O": 0.0}}, "ground_state": {"method": "r²SCAN", "program": "dft", "energy_above_hull_meV_per_atom": 13, "magnetic_order": "none"}, "notes_on_the_results": {"notes": ["The remaining notes are on the crystal's structure and ground state.", "The crystal lies 13 meV per atom above another structure of this formula, one built by analogy with a form of NiV₂O₆, in space group C2/c."]}, "run_times": {"this_property": ["The learned potential PET-OMat, first guess at the structure, which DFT may not use (9 atoms): 10 s on 4 vCPUs (AMD EPYC).", "The learned potential PET-OMat, screening and relaxations of candidate slabs, 3 runs (at most 128 atoms): from 52 s (1 face) to 9.6 min (13 faces) on 16 vCPUs (AMD EPYC), summing to 12 min.", "r²SCAN relaxation in a fixed cell, 6 runs (cell with vacuum): from 27 s (27 atoms, 25 k-points, 6 steps) to 5.6 min (72 atoms, 6 k-points, 10 steps) on 16 vCPUs, summing to 13 min.", "r²SCAN single point, 6 runs (cell with vacuum): from 8 s (27 atoms, 18 k-points) to 45 s (99 atoms, 9 k-points) on 16 vCPUs (AMD EPYC), summing to 2.4 min.", "r²SCAN single point, 6 runs: from 5 s (9 atoms, 144 k-points) to 27 s (27 atoms, 36 k-points, cell with vacuum) on 4 vCPUs (AMD EPYC), summing to 84 s.", "r²SCAN single point with band energies, 3 runs (cell with vacuum): from 20 s (36 atoms, 36 k-points, bands at 47 k-points) to 1.8 min (99 atoms, 9 k-points, bands at 17 k-points) on 16 vCPUs (AMD EPYC), summing to 2.8 min.", "r²SCAN single point with band energies, 2 runs (9 atoms, bands at 1 k-point): 6 s (81 k-points) and 7 s (108 k-points) on 4 vCPUs (AMD EPYC).", "HSE06 single point with band energies (9 atoms, 108 k-points, bands at 6 k-points): 60 s on 16 vCPUs (AMD EPYC).", "HSE06 single point, 3 runs (cell with vacuum): from 58 s (27 atoms, 16 k-points) to 36 min (72 atoms, 4 k-points) on 16 vCPUs, summing to 38 min.", "Together these used 18 vCPU-hours.", "These runs were for 3 cuts of its faces together."]}}